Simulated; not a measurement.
{"formula": "CrPa8S17", "space_group": "C2/m", "property": "band gap", "method": {"name": "HSE06, without phonons or spin–orbit coupling", "program": "dft", "known_error": "We have no test on such magnets, and in our tests on four magnetic dioxides of actinides HSE06 missed the measured gap by 0.3 eV on average."}, "notes": ["The least direct gap is taken within one spin.", "HSE06's band edges were sought on its k-mesh, at points where the ground state's bands lie at or near their edges, and where its own levels pointed to a narrower gap. So a place that symmetry doesn't fix is usually taken from those bands, and is only rough.", "HSE06 can open a false gap in a magnetic chalcogenide, pnictide or intermetallic compound of V, Cr, Fe, Co or Ni that is really a metal, or make a real gap far too wide: in one of our tests three times the measured one.", "HSE06 with spin–orbit coupling isn't set up here for magnets.", "Spin–orbit coupling, which is left out, splits a partly filled f shell, and may change this gap markedly.", "Coordinates of k are in the reciprocal axes of the conventional cell.", "The remaining notes are on the crystal's structure and ground state.", "Few compounds of Pa have been made, so a missing competing phase is likelier than usual.", "A partly filled 5f shell has several states in r²SCAN, and a calculation can end in one that is up to 0.1 eV per atom above the lowest, with another gap and another ranking of the magnetic orders.", "r²SCAN puts the filled 5f levels of protactinium too high and the empty ones too low, which can close a gap, and then makes its magnetic order unreliable.", "Without a U, r²SCAN can turn an insulating sulfide or selenide with moments into a metal, as r²SCAN did GaV₄S₈ in our tests, though most such metals had no gap in HSE06 either.", "r²SCAN can give a metal moments that are too large, or that the real one lacks, and can choose the wrong order."], "caution": "Some of these results are doubtful; see the notes after them.", "structure": {"cell": {"a": 13.341, "b": 8.471, "c": 10.463, "beta": 101.43}, "sites": [["Cr", "2a", 0, 0, 0], ["Pa", "4i", 0.2036, 0, 0.4578], ["Pa", "4i", 0.3173, 0, 0.9824], ["Pa", "8j", 0.0625, 0.2432, 0.7025], ["S", "2c", 0, 0, 0.5], ["S", "4i", 0.0554, 0, 0.2275], ["S", "4i", 0.2148, 0, 0.7233], ["S", "4i", 0.2993, 0, 0.2447], ["S", "4i", 0.4829, 0, 0.8325], ["S", "8j", 0.127, 0.3049, 0.4639], ["S", "8j", 0.1326, 0.1898, 0.9701]], "relaxed_in": "r²SCAN", "starting_structure": "a guess, made by putting other elements into another crystal's structure, and relaxing or resizing it with learned potentials"}, "values": {"band_gap_eV": 0.5, "gap_type": "indirect", "valence_top_at": "zone-boundary point k = (1, 0, 0)", "conduction_bottom_at": "near k = (0, 0.56, 0)", "least_direct_gap_eV": 0.68, "least_direct_gap_at": "near k = (0, 0.69, 0)", "band_gap_with_spin_orbit_eV": null}, "ground_state": {"method": "r²SCAN", "program": "dft", "energy_above_hull_meV_per_atom": 0, "band_gap_eV": 0.0, "band_gap_with_spin_orbit_eV": 0.0, "magnetic_order": "ferromagnetic"}, "notes_on_the_results": {"notes": ["Both edges belong to the majority spin.", "HSE06's state is the lower of two that were found with the d or f orbitals filled differently, by 4 meV per atom.", "The remaining notes are on the crystal's structure and ground state.", "The ground state's moments on protactinium are the spins alone, without the orbital moments that spin–orbit coupling brings. The real moments on protactinium, and their order, may be quite different, or they may vanish.", "Spin–orbit coupling takes the ground state's density of states at the Fermi level from 0.47 to 0.70 per eV per atom. So large a change may come from a sharp peak, and is then unreliable."]}, "run_times": {"this_property": ["HSE06 single point with band energies, 3 runs (26 atoms, 30 k-points, spin-polarised): from 51 min (bands at 12 k-points) to 5.2 h (bands at 14 k-points) on 32 vCPUs, summing to 9.8 h.", "PBEsol+U single point, 2 runs (26 atoms, 9 k-points, spin-polarised): 27 s to 6.6 min each on 4 vCPUs (AMD EPYC).", "PBEsol+U search for the lowest filling of the orbitals (26 atoms, 9 k-points, spin-polarised, light settings): 14 min on 4 vCPUs (AMD EPYC).", "Together these used 313 vCPU-hours."]}}